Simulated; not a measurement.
{"formula": "CuNbO3", "space_group": "P2_1/c", "property": "Seebeck coefficient against doping and temperature", "of": {"carriers": "electrons"}, "method": {"name": "Boltzmann equation at a constant relaxation time, on r²SCAN's bands with spin–orbit coupling", "program": "The DFT code and BoltzTraP2 26.3.1", "known_error": "In our tests on 18 doped crystals with gaps under 1 eV in r²SCAN, it missed 76 measured coefficients by 24 μV/K in the median, and nine in ten by under 100."}, "notes": ["BoltzTraP2 interpolated the bands from 255 k-points that symmetry leaves distinct, and misses further points near the edges by about 1 meV.", "Each mass is that of one parabolic band with as many electrons and the same conductivity or Seebeck coefficient. Those are of the electrons alone, and count the undoped crystal's own among them.", "The values without an axis are for grains of all orientations side by side. In so low a symmetry the axes are the conductivity's principal ones, which are found anew at each doping and temperature.", "While one sign of carrier conducts, the coefficient depends on how the relaxation time changes with energy, and not on its length. The second set of values has scattering in proportion to the density of states, which in doped crystals missed measurements by more, nearly always falling short, and sometimes had the wrong sign.", "Doping only moves the Fermi level in the static crystal's bands, which is crude at 10²¹ per cm³. Phonon drag and polarons are left out, and whether the crystal can be so doped or so heated isn't calculated.", "The remaining notes are on the crystal's structure and ground state.", "A real form can lie above another if it is made at high pressure or temperature. DFT can also misrank two forms, as r²SCAN puts rutile above anatase, and hcp Co above bcc.", "r²SCAN binds monovalent Cu in oxides too weakly against divalent Cu and the metal, by about 0.1 eV for each Cu atom in our test against measurement. So it makes Cu₂O unstable against CuO and Cu, though the real one is stable.", "r²SCAN puts Cu's and Ag's filled d levels too high, so such a compound's gap is typically 0.8 to 1.5 eV too narrow, and can close."], "caution": "Some of these results are doubtful; see the notes after them.", "structure": {"cell": {"a": 5.65, "b": 5.115, "c": 7.685, "beta": 95.35}, "sites": [["Cu", "4e", 0.2403, 0.2303, 0.0025], ["Nb", "4e", 0.2584, 0.732, 0.2815], ["O", "4e", 0.0527, 0.0646, 0.8079], ["O", "4e", 0.247, 0.6215, 0.0056], ["O", "4e", 0.437, 0.0549, 0.1917]], "relaxed_in": "r²SCAN", "starting_structure": "a measured one from the Crystallography Open Database"}, "values": {"net_doping_per_cm3": [1e+18, 1e+19, 1e+20, 1e+21], "seebeck_coefficient_microvolt_per_K": {"300 K": [-553, -356, -176, -82], "600 K": [-663, -483, -293, -140], "900 K": [-446, -494, -358, -181]}, "seebeck_coefficient_with_scattering_by_density_of_states_microvolt_per_K": {"300 K": [-494, -298, -116, -28], "600 K": [-580, -387, -197, -65], "900 K": [-471, -429, -261, -105]}, "seebeck_coefficient_by_axis_microvolt_per_K": {"best conducting": {"300 K": [-550, -353, -171, -78], "600 K": [-660, -474, -284, -138], "900 K": [-499, -505, -353, -180]}, "second": {"300 K": [-550, -354, -173, -73], "600 K": [-646, -472, -282, -130], "900 K": [-371, -462, -346, -171]}, "third": {"300 K": [-571, -376, -206, -103], "600 K": [-713, -534, -342, -162], "900 K": [-486, -530, -390, -198]}}, "conductivity_over_relaxation_time_1e18_per_ohm_m_s": {"300 K": [0.023, 0.23, 2.4, 23], "600 K": [0.024, 0.23, 2.3, 22], "900 K": [0.15, 0.28, 2.2, 21]}, "conductivity_over_relaxation_time_by_axis_1e18_per_ohm_m_s": {"best conducting": {"300 K": [0.034, 0.34, 3.4, 30], "600 K": [0.033, 0.31, 3.1, 28], "900 K": [0.19, 0.37, 2.8, 26]}, "second": {"300 K": [0.028, 0.28, 2.8, 25], "600 K": [0.028, 0.27, 2.6, 23], "900 K": [0.18, 0.32, 2.4, 21]}, "third": {"300 K": [0.0081, 0.081, 0.85, 14], "600 K": [0.012, 0.11, 1.2, 14], "900 K": [0.091, 0.17, 1.3, 14]}}, "undoped_seebeck_coefficient_microvolt_per_K": {"600 K": -501, "900 K": -429}, "undoped_seebeck_coefficient_with_scattering_by_density_of_states_microvolt_per_K": {"600 K": -682, "900 K": -474}, "undoped_seebeck_coefficient_by_axis_microvolt_per_K": {"best conducting": {"600 K": -376, "900 K": -490}, "second": {"600 K": -624, "900 K": -346}, "third": {"600 K": -511, "900 K": -469}}, "undoped_conductivity_over_relaxation_time_1e18_per_ohm_m_s": {"600 K": 0.0056, "900 K": 0.15}, "undoped_conductivity_over_relaxation_time_by_axis_1e18_per_ohm_m_s": {"best conducting": {"600 K": 0.007, "900 K": 0.18}, "second": {"600 K": 0.0069, "900 K": 0.17}, "third": {"600 K": 0.0027, "900 K": 0.086}}, "undoped_carriers_of_each_sign_per_cm3": {"600 K": 2e+17, "900 K": 5.8e+18}, "fermi_level_above_the_conduction_band_bottom_eV": {"300 K": [-0.1, -0.04, 0.04, 0.18], "600 K": [-0.26, -0.14, -0.01, 0.16], "900 K": [-0.31, -0.26, -0.09, 0.13]}, "conductivity_mass_in_electron_masses": {"300 K": [1.2, 1.2, 1.2, 1.2], "600 K": [1.2, 1.2, 1.2, 1.3], "900 K": [1.3, 1.3, 1.3, 1.4]}, "seebeck_mass_in_electron_masses": {"300 K": [1.6, 1.6, 1.7, 2.8], "600 K": [2.1, 2.1, 2.2, 2.8], "900 K": [2.5, 2.5, 2.5, 2.7]}, "highest_power_factor_over_relaxation_time_1e10_W_per_m_K2_s": {"300 K": 15, "600 K": 43, "900 K": 67}, "doping_at_that_power_factor_per_cm3": {"300 K": 1e+21, "600 K": 1e+21, "900 K": 1e+21}, "seebeck_coefficient_at_that_power_factor_microvolt_per_K": {"300 K": -82, "600 K": -140, "900 K": -181}, "with_a_coefficient_of_at_least_100_microvolt_per_K": {"highest_power_factor_over_relaxation_time_1e10_W_per_m_K2_s": {"300 K": 13}, "doping_at_that_power_factor_per_cm3": {"300 K": 6e+20}, "seebeck_coefficient_at_that_power_factor_microvolt_per_K": {"300 K": -101}}, "gap_of_these_bands_eV": 0.81}, "ground_state": {"method": "r²SCAN", "program": "dft", "energy_above_hull_meV_per_atom": 73, "magnetic_order": "none"}, "notes_on_the_results": {"notes": ["The undoped crystal's own electrons and holes change the coefficient by 10 μV/K or more up to 10¹⁸ per cm³ at 600 K and up to 10¹⁹ at 900 K, and the second set's often at heavier doping and lower temperature too. Those values hang on the gap, and on giving electrons and holes the same relaxation time. r²SCAN usually makes a gap too narrow. HSE06 gives these bands a gap of 1.80 eV.", "The bands have a gap of 0.81 eV, against a gap of 0.83 eV without spin–orbit coupling.", "Within 0.3 eV of their bottom, the conduction bands have minima at Γ (one valley) and at the zone-boundary point k = (0.5, 0.5, 0) (one valley, shared by 2 bands, 0.12 eV higher). Here k is in the reciprocal axes of the conventional cell. Valleys with a barrier of under 15 meV between them count as one.", "The undoped values hang on the gap, and the coefficient above all on the assumption that electrons and holes have the same relaxation time. At 300 K the gap is too wide for the sums to give them.", "The highest power factor is sought among the dopings of 10¹⁷ to 10²¹ per cm³ that give the coefficient the carriers' own sign, and leave the Fermi level within 0.5 eV of the gap. At 300, 600 and 900 K it is still rising at one of those limits. At 300 K its coefficient is under 100 μV/K in size, so the carriers' own conduction of heat would leave a poor thermoelectric.", "The remaining notes are on the crystal's structure and ground state.", "The crystal's relaxation began in space group Pc with 20 atoms in the primitive cell, and ended within 0.03 Å of the higher symmetry of space group P2_1/c.", "Another structure of this formula, a measured one (COD 1530352) in space group C2/m, lies 41 meV per atom below the crystal."]}, "run_times": {"this_property": ["r²SCAN+SOC single point with band energies, 4 runs (20 atoms, 80 k-points): from 37 s (bands at 7 k-points) to 1.9 min (bands at 117 k-points) on 16 vCPUs (AMD EPYC), summing to 5.2 min.", "BoltzTraP2, band interpolation and Boltzmann transport (20 atoms, 25 bands, 255 irreducible k-points): 7 s on 4 vCPUs (Intel Xeon).", "BoltzTraP2, band interpolation and search for valleys (20 atoms, 25 bands, 255 irreducible k-points): 3 s on 4 vCPUs (Intel Xeon).", "Together these used 83 vCPU-minutes."]}}